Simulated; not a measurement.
{"title": "Infrared bands before and after a step. B₂H₆(g) → BH₃* + BH₃(g), at the two atoms of one dimer (bare Si and bare Si) on otherwise H-covered Si(001)-2×1", "sort": "dissociative adsorption", "process": "epitaxy on Si from the vapour, or its doping, pretreatment or contamination", "equation": "B₂H₆(g) → BH₃* + BH₃(g)", "surface": "H-covered Si(001)-2×1: rows of dimers, eight to a cell. Each dangling bond bears H, except at the reacting site. The site is the two atoms of one dimer (Si and Si), which are bare. What it costs to uncover a site isn't counted. In the equation, * marks a group on the surface.", "molecules": ["diborane"], "series": [{"series": "dissociative adsorption, as the reaction changes (crystal: Si; face: (001)-2×1; cover of the other sites: H; at the two atoms of one dimer (bare Si and bare Si))", "what_changes": "the reaction", "here": "B₂H₆(g) → BH₃* + BH₃(g)"}, {"series": "dissociative adsorption, as the crystal changes (reaction: B₂H₆(g) → BH₃* + BH₃(g); face: (001)-2×1; cover of the other sites: H; site: the two atoms of one dimer)", "what_changes": "the crystal", "here": "Si, at the two atoms of one dimer (bare Si and bare Si)"}, {"series": "dissociative adsorption, as the crystal changes (reaction: B₂H₆(g) → BH₃* + BH₃(g); face: (001)-2×1; cover of the other sites: H; strain: that of growth on Si; at the two atoms of one dimer (bare Si and bare Si))", "what_changes": "the crystal", "here": "Si"}, {"series": "dissociative adsorption, as the face changes (reaction: B₂H₆(g) → BH₃* + BH₃(g); crystal: Si; cover of the other sites: H)", "what_changes": "the face", "here": "(001)-2×1, at the two atoms of one dimer (bare Si and bare Si)"}, {"series": "dissociative adsorption, as the cover of the other sites changes (reaction: B₂H₆(g) → BH₃* + BH₃(g); crystal: Si; face: (001)-2×1; at the two atoms of one dimer (bare Si and bare Si))", "what_changes": "the cover of the other sites", "here": "H"}, {"series": "dissociative adsorption, as the site's atoms change (reaction: B₂H₆(g) → BH₃* + BH₃(g); crystal: Si; face: (001)-2×1; cover of the other sites: H; site: the two atoms of one dimer)", "what_changes": "the site's atoms", "here": "at the two atoms of one dimer (bare Si and bare Si)"}, {"series": "dissociative adsorption, as the strain changes (reaction: B₂H₆(g) → BH₃* + BH₃(g); crystal: Si; face: (001)-2×1; cover of the other sites: H; at the two atoms of one dimer (bare Si and bare Si))", "what_changes": "the strain", "here": "none"}, {"series": "dissociative adsorption, as the top layers change (reaction: B₂H₆(g) → BH₃* + BH₃(g); crystal: Si; face: (001)-2×1; cover of the other sites: H; site: the two atoms of one dimer)", "what_changes": "the top layers", "here": "the crystal's own, at the two atoms of one dimer (bare Si and bare Si)"}, {"series": "dissociative adsorption, as a guest atom changes (reaction: B₂H₆(g) → BH₃* + BH₃(g); crystal: Si; face: (001)-2×1; cover of the other sites: H; at the two atoms of one dimer (bare Si and bare Si))", "what_changes": "a guest atom", "here": "none"}], "method": {"structures": "The slab has 7 atomic layers, and was built at the bulk's r²SCAN+rVV10 lattice constants. Its lowest two layers are held, as is the underside's ending of H. The top's reconstruction and cover were chosen, and weren't tested against others. A learned potential (or in a few steps a rule) proposed the step's product, and r²SCAN+rVV10 in our DFT code relaxed it and the surface before the step. Lower forms may exist. The periodic cell is 15.37 by 15.37 Å at 90°, with about 10 Å of vacuum along z. For this record each method relaxed all but the 64 held atoms again, in that same cell, by our quasi-Newton optimiser on VASP's forces, to 0.015 eV/Å unless a doubt says otherwise.", "dft": "Plane-wave PAW DFT in VASP 6.6.1, with a cutoff of 520 eV, the single k-point (0.25, 0.25), Gaussian smearing of 0.02 eV, a dipole correction, and no spin unless a note says so. A value is r²SCAN+rVV10's unless it names another method.", "vibrations": "Each method's force constants are from central differences of its forces, at ±0.03 Å, or ±0.015 Å for an H on C, N, O, F or another H. Only the atoms whose positions are listed move: the added and the reacting groups, some other groups whose bond to H the step stretches, shortens or turns, and some of the atoms that hold them. The others are held in place, and atoms that a translation of the slab relates share their constants.", "bands": "A band gathers nearby modes with one assignment, and gives their summed intensity and their mean wavenumber, weighted by the intensities of r²SCAN+rVV10's modes. Another method's modes, and those with every moving H replaced by D, are matched by overlap, and left out where that is poor. Modes under 300 cm⁻¹ aren't given, nor the slab's own, nor most that are dark because like groups move out of phase. A band's coupling is the kinetic energy that the held neighbours would have as free masses, as a share of its own. It's stated from 4%, where the band is less sure, and the band is left out from 8%, or from 30% for a ligand's own motion. Some that are given still lie among the slab's own phonons, and would mix with them.", "assignments": "Our code makes the assignments, by each bond's share of the potential energy and the bends' kinetic energies. Shares are rough for bends, and for bonds in a ring or a bridge, so a name with a share under half is unsure too. “On” lists a group's bonded neighbours, and a dash says nothing of a bond's order. Symmetric and antisymmetric compare a bridge's bonds to like atoms, and otherwise the like bonds of the atom that is named first. A force constant is the Cartesian one between the bond's two atoms, along the bond, and not a valence one.", "intensities": "An intensity is the usual double-harmonic one, per mole of cells, for only the named directions of the field. The normal one is from the slope of the whole cell's dipole, so it includes the slab's screening, and is that for a field in the vacuum. That slope is found from the forces in fields of ±0.1 V/Å. The in-plane one sums both directions, from PBEsol's Born charges by perturbation theory, with no dipole correction. These are rough on so few k-points, and what their sum misses zero by is taken off the slab's own heavy atoms. ", "anharmonicity": "“With anharmonicity” is an estimate for stretches of H, which takes each bond as a Morse oscillator whose exponent is from DFT's forces at ±0.06 Å, with one exponent for all of a carbon's H. It's rough for hydrogen-bonded groups."}, "known_errors": ["Against 31 measured bands of groups on semiconductors, r²SCAN+rVV10's wavenumbers (with anharmonicity for stretches of H, and otherwise harmonic) are a median 0.6% off, or 12 cm⁻¹, with 12 too high. 30 are within 6%, and the worst is 7% off. Of 23 differences of 20 cm⁻¹ or more between like bands, 23 have the right sign, and their median error is 30%. That passed our marks, which were a median of 2.5%, nine in ten within 6%, four signs in five, and differences to 50%.", "Intensities weren't checked on surfaces. In 21 measured bands of 8 small gases, r²SCAN+rVV10's are a median 18% off, and lie between 0.7 and 1.6 times the measured ones, which are themselves unsure by 10 to 20%.", "The former's intensities of over 10 km/mol changed by a median of under 1% (at most 87%).", "The former's intensities of over 10 km/mol changed by a median 3% (at most 25%).", "Wavenumbers are unscaled, and are for this one structure at rest, with its periodic images moving in phase. Overtones, Fermi resonances, line widths, temperature, other conformers and sites, and coupling to groups that are held are all left out."], "after_the_step": {"moving_atoms": "BSi₂H₃", "modes_given": "10 of 18", "bands": [{"assignment": "antisymmetric B–H stretch of BH₂ on two Si", "at": "B159", "modes": 1, "harmonic_per_cm": {"r²SCAN+rVV10": 2603, "rev-vdW-DF2": 2544, "PBEsol": 2546}, "with_anharmonicity_per_cm": 2500, "harmonic_with_D_per_cm": 1947, "normal_intensity_km_per_mol": {"r²SCAN+rVV10": 0.0, "rev-vdW-DF2": 0.0, "PBEsol": 0.0}, "in_plane_intensity_km_per_mol": {"PBEsol": 42}, "bond_Å": {"r²SCAN+rVV10": 1.198, "rev-vdW-DF2": 1.206, "PBEsol": 1.21}, "force_constant_eV_per_Å2": 21.1}, {"assignment": "symmetric B–H stretch of BH₂ on two Si", "at": "B159", "modes": 1, "harmonic_per_cm": {"r²SCAN+rVV10": 2513, "rev-vdW-DF2": 2456, "PBEsol": 2455}, "with_anharmonicity_per_cm": 2410, "harmonic_with_D_per_cm": 1815, "normal_intensity_km_per_mol": {"r²SCAN+rVV10": 22, "rev-vdW-DF2": 20, "PBEsol": 15}, "in_plane_intensity_km_per_mol": {"PBEsol": 0.9}, "bond_Å": {"r²SCAN+rVV10": 1.198, "rev-vdW-DF2": 1.206, "PBEsol": 1.21}, "force_constant_eV_per_Å2": 21.1}, {"assignment": "symmetric stretch of H on B and Si", "at": "H162", "share_percent": 64, "mixed_with": "antisymmetric stretch of H on B and Si (30%)", "modes": 1, "harmonic_per_cm": {"r²SCAN+rVV10": 1730, "rev-vdW-DF2": 1657, "PBEsol": 1633}, "harmonic_with_D_per_cm": 1245}, {"assignment": "antisymmetric stretch of H on B and Si", "at": "H162", "share_percent": 55, "mixed_with": "symmetric stretch of H on B and Si (33%)", "modes": 1, "harmonic_per_cm": {"r²SCAN+rVV10": 1258, "rev-vdW-DF2": 1231, "PBEsol": 1407}, "harmonic_with_D_per_cm": 893, "normal_intensity_km_per_mol": {"r²SCAN+rVV10": 1.6, "rev-vdW-DF2": 1.9, "PBEsol": 3.5}}, {"assignment": "scissor of BH₂ on two Si", "at": "B159", "modes": 1, "harmonic_per_cm": {"r²SCAN+rVV10": 1059, "rev-vdW-DF2": 1029, "PBEsol": 1006}, "harmonic_with_D_per_cm": 791}, {"assignment": "twist of BH₂ on two Si", "at": "B159", "share_percent": 58, "mixed_with": "wag of H on B and Si (39%)", "modes": 1, "harmonic_per_cm": {"r²SCAN+rVV10": 936, "rev-vdW-DF2": 914, "PBEsol": 894}, "harmonic_with_D_per_cm": 672, "normal_intensity_km_per_mol": {"r²SCAN+rVV10": 0.0, "rev-vdW-DF2": 0.0, "PBEsol": 0.0}, "in_plane_intensity_km_per_mol": {"PBEsol": 0.0}}, {"assignment": "wag of BH₂ on two Si", "at": "B159", "modes": 1, "harmonic_per_cm": {"r²SCAN+rVV10": 763, "rev-vdW-DF2": 730, "PBEsol": 738}, "normal_intensity_km_per_mol": {"r²SCAN+rVV10": 1.7, "rev-vdW-DF2": 1.8, "PBEsol": 0.4}}, {"assignment": "symmetric Si–B stretch of BH₂ on two Si", "at": "B159", "modes": 1, "harmonic_per_cm": {"r²SCAN+rVV10": 599, "rev-vdW-DF2": 577, "PBEsol": 586}, "normal_intensity_km_per_mol": {"r²SCAN+rVV10": 0.2, "rev-vdW-DF2": 0.3, "PBEsol": 0.9}, "in_plane_intensity_km_per_mol": {"PBEsol": 0.0}, "bond_Å": {"r²SCAN+rVV10": 2.059, "rev-vdW-DF2": 2.07, "PBEsol": 2.06}, "force_constant_eV_per_Å2": 7.5}, {"assignment": "rock of BH₂ on two Si", "at": "B159", "share_percent": 65, "mixed_with": "twist of BH₂ on two Si (19%)", "modes": 1, "harmonic_per_cm": {"r²SCAN+rVV10": 591, "rev-vdW-DF2": 578, "PBEsol": 549}, "harmonic_with_D_per_cm": 479, "normal_intensity_km_per_mol": {"r²SCAN+rVV10": 0.0, "rev-vdW-DF2": 0.0, "PBEsol": 0.0}}, {"assignment": "wag of H on B and Si", "at": "H162", "share_percent": 41, "mixed_with": "motion of the slab's own bonds (26%); twist of BH₂ on two Si (18%)", "coupling_percent": 7, "modes": 1, "harmonic_per_cm": {"r²SCAN+rVV10": 474, "rev-vdW-DF2": 454, "PBEsol": 429}, "normal_intensity_km_per_mol": {"r²SCAN+rVV10": 0.0, "rev-vdW-DF2": 0.0, "PBEsol": 0.0}}], "strongest_left_out_for_their_coupling": ["antisymmetric Si–B stretch of BH₂ on two Si"], "agreement": "rev-vdW-DF2's wavenumbers lie a mean 3.1% below r²SCAN+rVV10's, and it agrees on the order of 8 of 8 pairs of bands 20 to 200 cm⁻¹ apart. PBEsol's wavenumbers lie a mean 3.0% below r²SCAN+rVV10's, and it agrees on the order of 8 of 8 pairs of bands 20 to 200 cm⁻¹ apart.", "positions_Å": "Si11 8.33 7.69 13.73; Si12 10.68 7.69 13.49; B159 9.48 7.69 15.41; H162 10.88 7.69 15.08; H163 9.49 6.65 16.01; H164 9.49 8.73 16.01"}, "difference_spectrum": {"about": "r²SCAN+rVV10's harmonic spectrum of the moving groups alone, after the step less before, for a field along the normal, with Gaussian lines 20 cm⁻¹ wide at half height. These are its largest peaks above 1120 cm⁻¹ that come from the bands given, each as the km/mol of one line of the same height. A band that only shifts makes a loss beside a gain, though one of the two can be too low or too weak to be listed. Gases aren't included. Nor are any groups that were held, whose intensities can change by as much or more, as an adsorbate screens or turns them.", "peaks": [{"per_cm": 2513, "gain": 22, "mostly": "symmetric B–H stretch of BH₂ on two Si"}, {"per_cm": 1730, "mostly": "symmetric stretch of H on B and Si"}, {"per_cm": 1258, "gain": 1.6, "mostly": "antisymmetric stretch of H on B and Si"}]}, "notes": ["No bands were calculated before the step, where the reacting site has only bare atoms."], "run_times": ["r²SCAN+rVV10 relaxation in VASP, after a rough warm-up in PBEsol (162 atoms): 2,459 s on 32 vCPUs (AMD EPYC).", "r²SCAN+rVV10 force constants and dipole derivatives by finite differences in VASP, after a rough warm-up in PBEsol, 2 runs (162 atoms): 4,974 to 9,883 s each on 32 vCPUs (AMD EPYC).", "r²SCAN+rVV10 forces in two fields along the normal in VASP, after a rough warm-up in PBEsol (162 atoms): 941 s on 32 vCPUs (AMD EPYC).", "rev-vdW-DF2 relaxation in VASP, after a rough warm-up in PBEsol (162 atoms): 1,226 s on 16 vCPUs (AMD EPYC).", "rev-vdW-DF2 force constants and dipole derivatives by finite differences in VASP, after a rough warm-up in PBEsol (162 atoms): 6,600 s on 16 vCPUs (AMD EPYC).", "rev-vdW-DF2 forces in two fields along the normal in VASP, after a rough warm-up in PBEsol (162 atoms): 915 s on 16 vCPUs (Intel Xeon).", "PBEsol relaxation in VASP, after a rough warm-up in PBEsol (162 atoms): 1,474 s on 16 vCPUs (AMD EPYC).", "PBEsol force constants and dipole derivatives by finite differences in VASP, after a rough warm-up in PBEsol (162 atoms): 6,439 s on 16 vCPUs (AMD EPYC).", "PBEsol Born charges by perturbation theory in VASP, after a rough warm-up in PBEsol (162 atoms): 2,155 s on 16 vCPUs (Intel Xeon).", "PBEsol forces in two fields along the normal in VASP, after a rough warm-up in PBEsol (162 atoms): 442 s on 16 vCPUs (AMD EPYC)."]}